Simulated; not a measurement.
{"formula": "Sc3Cu4", "space_group": "I4/mmm", "property": "electric field gradients and quadrupole couplings", "method": {"name": "r²SCAN", "program": "dft", "known_error": "In our tests on 74 crystals, none a known magnet or with a U, 83 quadrupole couplings lay typically 10% from the measured ones, but small ones can be far off, and in four salts with nearly degenerate d orbitals Fe's Mössbauer splittings were mostly 1.6 to 3 times too large."}, "notes": ["The gradients are for atoms at rest. Vzz is the tensor's principal value of largest size. A coupling is the size of eQVzz/h, for the isotope's tabulated quadrupole moment Q (Stone, IAEA, INDC(NDS)-0833, 2021). A site's number counts its element's sites in the structure's order.", "The gradients are those of the magnetic state, whose order, uneven filling of the orbitals or slight distortion can give a site a gradient or an asymmetry that the structure's symmetry forbids. Where it makes a site's atoms differ, the largest is given. An NQR line leaves out the hyperfine field of that order, which would split it.", "The remaining notes are on the crystal's structure and ground state.", "r²SCAN can give a metal moments that are too large, or that the real one lacks, and can choose the wrong order."], "caution": "Some of these results are doubtful; see the notes after them.", "structure": {"cell": {"a": 3.293, "c": 20.99}, "sites": [["Sc", "2a", 0, 0, 0], ["Sc", "4e", 0, 0, 0.302], ["Cu", "4e", 0, 0, 0.1283], ["Cu", "4e", 0, 0, 0.4313]], "relaxed_in": "r²SCAN", "starting_structure": "a calculated one from the Alexandria database"}, "values": {"sites": {"Sc1": {"Vzz_1e21_V_per_m2": 0.57, "asymmetry": 0.0, "isotope": "45Sc", "quadrupole_coupling_size_MHz": 3.03, "highest_NQR_line_MHz": 0.65}, "Sc2": {"Vzz_1e21_V_per_m2": 1.18, "asymmetry": 0.0, "isotope": "45Sc", "quadrupole_coupling_size_MHz": 6.27, "highest_NQR_line_MHz": 1.34}, "Cu1": {"Vzz_1e21_V_per_m2": -0.26, "asymmetry": 0.0, "Vzz_axis": "along c (towards a neighbouring Sc)", "isotope": "63Cu", "quadrupole_coupling_size_MHz": 1.38, "highest_NQR_line_MHz": 0.688}, "Cu2": {"Vzz_1e21_V_per_m2": -1.01, "asymmetry": 0.0, "Vzz_axis": "along c (along its bonds to Cu and Sc)", "isotope": "63Cu", "quadrupole_coupling_size_MHz": 5.37, "highest_NQR_line_MHz": 2.68}}}, "ground_state": {"method": "r²SCAN", "program": "dft", "energy_above_hull_meV_per_atom": 73, "magnetic_order": "antiferromagnetic", "kind_of_order_is_decided_in_this_method": false}, "notes_on_the_results": {"notes": ["At Cu1, a coarser mesh of k-points changes the gradient by 22%.", "By Löwdin's projections, Cu1's d orbitals hold 9.72 electrons, and dxy + dx²−y² − (dxz + dyz)/2 − dz² is +0.02, with z along the axis of Vzz; Cu2's d orbitals hold 9.72 electrons, and dxy + dx²−y² − (dxz + dyz)/2 − dz² is +0.01, with z along the axis of Vzz. These counts move charge from anions to cations, so they compare only between sites with like neighbours, and to about 0.03 electron. A positive imbalance makes Vzz more positive, but uneven p orbitals, which aren't counted, often outweigh it.", "At Sc1 and Sc2, a coarser mesh of k-points may change the gradient by up to a quarter, or by 0.04 × 10²¹ V/m² where it is small.", "The remaining notes are on the crystal's structure and ground state.", "The magnetic order is undecided, since the lowest states are too close to rank with confidence."]}, "run_times": {"this_property": ["r²SCAN single point with electric field gradients, 2 runs (14 atoms, spin-polarised): 71 s (784 k-points) and 1.8 min (484 k-points) on 16 vCPUs.", "r²SCAN single point (14 atoms, 576 k-points, spin-polarised): 56 s on 16 vCPUs (AMD EPYC).", "Together these used 62 vCPU-minutes."]}}